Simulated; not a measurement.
{"formula": "K2Sm2USe6", "space_group": "C2/m", "property": "Bader charges", "method": {"name": "r²SCAN+rVV10, with Bader's analysis of the density", "program": "our DFT code", "known_error": "In our tests on ten compounds of lanthanides with 4f in the core, our DFT code's charge on the lanthanide was 0.03 to 0.08 e higher than VASP's, and no other element's differed by more."}, "notes": ["A Bader charge is not an oxidation state: in a salt it's usually smaller, and in an alloy it also counts how the atoms share the space.", "Our own script averages the atoms' charges, and gives any maximum of the density on a bond between two like atoms of a non-metal or metalloid to those atoms.", "The values leave out spin–orbit coupling.", "The remaining notes are on the crystal's structure and ground state.", "Sm is calculated as trivalent, with its 4f electrons held in the core, so their moment and levels are left out. Its PAW file is pslibrary's, regenerated with an added f projector that was set by agreement with VASP.", "Sm's empty 4f level may really lie below the conduction band, and narrow the gap.", "A partly filled 5f shell has several states in r²SCAN, and a calculation can end in one that is up to 0.1 eV per atom above the lowest, with another gap and another ranking of the magnetic orders.", "The ground state's moments on uranium are the spins alone, without the orbital moments that spin–orbit coupling brings. The real moments on uranium, and their order, may be quite different, or they may vanish.", "r²SCAN puts the filled 5f levels of uranium too high and the empty ones too low, so the real gap may be much wider than r²SCAN's.", "The ground state's values with spin–orbit coupling are our DFT code's without it, plus the changes that VASP finds in r²SCAN, since our DFT code can't add it with our PAW files that hold 4f electrons in the core.", "r²SCAN+rVV10 can choose the wrong magnetic order, or give one to a crystal that really has none."], "caution": "The crystal's structure or ground state is in some doubt; see the notes after the results.", "values": {"mean_charges_e": {"K": 0.82, "Sm": 1.87, "U": 2.01, "Se": -1.23}, "mean_basin_volumes_Å3": {"K": 22.2, "Sm": 18.7, "U": 20.8, "Se": 40.1}}, "structure": {"cell": {"a": 7.295, "b": 12.627, "c": 8.032, "beta": 107.9}, "sites": [["K", "4g", 0, 0.169, 0], ["Sm", "4h", 0, 0.3334, 0.5], ["U", "2c", 0, 0, 0.5], ["Se", "4i", 0.2548, 0, 0.2941], ["Se", "8j", 0.2326, 0.1635, 0.7068]], "relaxed_in": "r²SCAN+rVV10", "starting_structure": "a calculated one from the Alexandria database"}, "ground_state": {"method": "r²SCAN+rVV10", "program": "our DFT code", "energy_above_hull_meV_per_atom": 15, "magnetic_order_without_4f_moments": "antiferromagnetic"}, "notes_on_the_results": {"notes": ["The basins leave out 2% of the cell, where the density is under 0.001 electrons per bohr³.", "The remaining notes are on the crystal's structure and ground state.", "In its magnetic order, a distortion strains the crystal by up to 0.2%, which is averaged out in the structure that is given."]}, "run_times": {"this_property": ["Our DFT code, r²SCAN+rVV10 single point with Bader charges (22 atoms, 60 k-points, spin-polarised): 15 min on 32 vCPUs (Intel Xeon)."]}}